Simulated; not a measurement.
{"formula": "NaLiTiN2", "space_group": "C2/m", "property": "Bader charges", "method": {"name": "r²SCAN, with Bader's analysis of the density", "program": "our DFT code", "known_error": "In our tests on over 100 crystals, our DFT code's and VASP's mean charges of an element differed by 0.01 e in the median, and by about 0.3 e at most, in perchlorates, where our DFT code's match a calculation with all the electrons."}, "notes": ["A Bader charge is not an oxidation state: in a salt it's usually smaller, and in an alloy it also counts how the atoms share the space.", "Our own script averages the atoms' charges, and gives any maximum of the density on a bond between two like atoms of a non-metal or metalloid to those atoms.", "The remaining notes are on the crystal's structure and ground state.", "The gap in r²SCAN is typically 20 to 30% too narrow, by our tests."], "values": {"mean_charges_e": {"Na": 0.84, "Li": 0.85, "Ti": 1.93, "N": -1.81}, "mean_basin_volumes_Å3": {"Na": 9.7, "Li": 2.8, "Ti": 9.4, "N": 20.7}}, "structure": {"cell": {"a": 10.823, "b": 3.389, "c": 7.005, "beta": 99.2}, "sites": [["Na", "4i", 0.1653, 0, 0.1406], ["Li", "4i", 0.1913, 0, 0.5487], ["Ti", "4i", 0.4459, 0, 0.3105], ["N", "4i", 0.1172, 0, 0.8013], ["N", "4i", 0.3849, 0, 0.5551]], "relaxed_in": "r²SCAN", "starting_structure": "a calculated one from the Alexandria database"}, "ground_state": {"method": "r²SCAN", "program": "our DFT code", "energy_above_hull_meV_per_atom": 34, "magnetic_order": "none"}, "run_times": {"this_property": ["Our DFT code, r²SCAN single point with Bader charges (10 atoms, 384 k-points): 32 s on 4 vCPUs (Intel Xeon)."]}}